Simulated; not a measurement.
{"formula": "Y2MgNi4Ga3", "space_group": "P-4m2", "property": "Bader charges", "method": {"name": "r²SCAN, with Bader's analysis of the density", "program": "our DFT code", "known_error": "In our tests on over 100 crystals, our DFT code's and VASP's mean charges of an element differed by 0.01 e in the median, and by about 0.3 e at most, in perchlorates, where our DFT code's match a calculation with all the electrons."}, "notes": ["Sites are numbered by element in the order of the structure's list, and are given only where an element's atoms differ by 0.05 e or more.", "A Bader charge is not an oxidation state: in a salt it's usually smaller, and in an alloy it also counts how the atoms share the space.", "Our own script averages the atoms' charges, and gives any maximum of the density on a bond between two like atoms of a non-metal or metalloid to those atoms.", "Electrons between the atoms, as in an electride, count as an atom's unless the density has a maximum there."], "caution": "The crystal's structure or ground state is in some doubt; see the notes after the results.", "structure": {"cell": {"a": 3.976, "c": 10.405}, "sites": [["Y", "2g", 0, 0.5, 0.2593], ["Mg", "1a", 0, 0, 0], ["Ni", "1c", 0.5, 0.5, 0.5], ["Ni", "1d", 0, 0, 0.5], ["Ni", "2g", 0, 0.5, 0.8514], ["Ga", "1b", 0.5, 0.5, 0], ["Ga", "2g", 0, 0.5, 0.6239]], "relaxed_in": "r²SCAN", "starting_structure": "a calculated one from the Alexandria database"}, "values": {"mean_charges_e": {"Y": 1.73, "Mg": 1.51, "Ni": -0.95, "Ga": -0.39}, "charges_of_unlike_sites_e": {"Ni1": -0.51, "Ni2": -0.51, "Ni3": -1.38, "Ga1": -0.6, "Ga2": -0.29}, "mean_basin_volumes_Å3": {"Y": 15.6, "Mg": 5.9, "Ni": 18.4, "Ga": 18.0}}, "ground_state": {"method": "r²SCAN", "program": "our DFT code", "energy_above_hull_meV_per_atom": 50, "magnetic_order": "antiferromagnetic", "kind_of_order_is_decided_in_this_method": false}, "notes_on_the_results": {"notes": ["The remaining notes are on the crystal's structure and ground state.", "The magnetic order is undecided, since the lowest states are too close to rank with confidence. DFT often gives a metal weak moments that the real one lacks, so this one's may not be real."]}, "run_times": {"this_property": ["Our DFT code, r²SCAN single point with Bader charges (20 atoms, 324 k-points, spin-polarised): 67 s on 16 vCPUs (AMD EPYC)."]}}